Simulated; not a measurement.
{"material": "amorphous Be₀.₆Hf₀.₄O₁.₄ on 4H-SiC", "family": "amorphous insulators on GaN and silicon carbide", "design": {"channel": "4H-SiC", "host": "Be", "guest": "Hf", "share": 0.4, "nitrogen": 0}, "what": "one cell of amorphous Be₀.₆Hf₀.₄O₁.₄", "formula": "Be30Hf20O70", "method": "Quenched from the melt with the learned potential PET-MAD, which also gave the vibrations, and relaxed with its cell in r²SCAN (our DFT code). The gap with vibrations is from one snapshot, so its difference from the gap at rest is noisy. A gap is at Γ. It passes over one filled level for every 20 anions, and up to as many empty ones that are spread over fewer than ten atoms. The optical permittivity is from r²SCAN in VASP.", "check_against_measurements": {"summary": "Barriers for holes were compared with 18 photoemission values from three groups, mostly of simple oxides on GaN. A change of insulator within one group's values was 0.63 eV off, against 1.03 eV for predicting no change, but among the metal oxides alone it was hardly better than predicting no change. Barriers for electrons failed the same check (1.6 eV off, no better than no change), and oxynitrides, the interface's own dipole and the other properties are unchecked.", "properties": {"barrier for holes": {"bar": "missed, with an error in a change of 0.63 eV, where 0.5 was allowed and predicting no change gives 1.03", "least_change_taken_as_resolved": "0.65 eV"}}, "failed": {"barrier for electrons": "an error in a change of 1.63 eV, against a bar of 0.50 and 1.60 for predicting no change"}}, "known_limit": "Against 12 measured cases on GaN and SiC, ten of this method's conduction edges were within about 0.8 eV, as often high as low. MgO's was about 3 eV too low, and that of an oxide of Al and Ti 1.5 eV too high. So a change in the barrier for electrons between insulators was no better than predicting none.", "caveats": ["By our own rule, a cell is partly crystallised if its cations' strongest Bragg peak is over half a perfect crystal's. Glassy ones have 0.15 to 0.4 of it, and some lie between.", "The hybrid's gaps of these glasses can miss those of real films by about 2 eV either way. Silica's is 9.9 eV against a measured 8.9 (Afanas'ev and Stesmans, 2000), and MgO's barriers on GaN are 2.3 eV for holes and 0.1 for electrons, against a measured 1.2 and 2.8 (Supardan and colleagues, 2019)."], "quench_ps": 14.7, "partly_crystallised": false, "density_g_cm3": 6.501, "optical_permittivity_zz": 3.538, "gap_ev": {"r2scan": 4.903, "hse06": 6.036, "dielectric_dependent_pbe0": 7.117, "dielectric_dependent_pbe0_with_vibrations": 6.928}, "cations": {"Be": {"anions_around": 3.667, "median_bond_angstrom": 1.605}, "Hf": {"anions_around": 6.55, "median_bond_angstrom": 2.11}}, "largest_force_left_ev_angstrom": 0.032, "structure_from_learned_potential": {"lattice_angstrom": [[10.818, 0.0, 0.0], [0.0, 10.818, 0.0], [0.0, 0.0, 10.818]], "sites_fractional": [["O", 0.5557, 0.6865, 0.3101], ["Be", 0.9239, 0.0165, 0.4928], ["O", 0.9243, 0.3241, 0.0278], ["O", 0.5692, 0.4029, 0.7316], ["Be", 0.4953, 0.5311, 0.7744], ["O", 0.9573, 0.5854, 0.9835], ["Be", 0.6378, 0.7331, 0.2046], ["Hf", 0.3046, 0.9335, 0.5022], ["O", 0.1373, 0.862, 0.5134], ["Be", 0.3821, 0.3766, 0.468], ["O", 0.2341, 0.1863, 0.369], ["O", 0.4566, 0.8334, 0.533], ["O", 0.4889, 0.1719, 0.7252], ["Hf", 0.7831, 0.2162, 0.9538], ["O", 0.2391, 0.4976, 0.1483], ["O", 0.8005, 0.0783, 0.2522], ["O", 0.1269, 0.1677, 0.0018], ["O", 0.4715, 0.1017, 0.062], ["Be", 0.4992, 0.2847, 0.8178], ["Be", 0.8007, 0.4417, 0.4484], ["O", 0.0768, 0.2687, 0.5161], ["O", 0.7042, 0.2649, 0.1267], ["O", 0.9934, 0.9584, 0.1796], ["O", 0.3779, 0.7718, 0.1548], ["O", 0.6172, 0.9373, 0.685], ["Be", 0.4197, 0.6934, 0.2646], ["Hf", 0.6678, 0.1779, 0.3532], ["Hf", 0.0712, 0.8781, 0.3326], ["Be", 0.5926, 0.5426, 0.076], ["Be", 0.34, 0.2418, 0.2876], ["O", 0.9084, 0.8767, 0.4341], ["Be", 0.2293, 0.5787, 0.4407], ["O", 0.8427, 0.8163, 0.9809], ["Be", 0.3355, 0.7423, 0.0206], ["Hf", 0.521, 0.6488, 0.5], ["O", 0.467, 0.4714, 0.5301], ["O", 0.1897, 0.7423, 0.0039], ["Be", 0.0105, 0.5487, 0.3286], ["O", 0.6694, 0.7737, 0.5056], ["Hf", 0.7642, 0.9259, 0.8292], ["O", 0.5051, 0.2116, 0.2753], ["O", 0.4165, 0.7265, 0.9078], ["O", 0.3521, 0.3796, 0.3348], ["Hf", 0.3077, 0.1098, 0.9689], ["O", 0.3526, 0.4836, 0.7677], ["Hf", 0.8388, 0.3965, 0.1893], ["O", 0.7931, 0.3724, 0.8415], ["Be", 0.9297, 0.7037, 0.6994], ["O", 0.0984, 0.47, 0.6963], ["Be", 0.3095, 0.8926, 0.1842], ["Be", 0.3428, 0.4851, 0.6229], ["O", 0.1036, 0.9554, 0.8869], ["O", 0.0788, 0.7086, 0.7203], ["O", 0.2609, 0.9114, 0.3171], ["O", 0.6035, 0.2847, 0.924], ["Be", 0.0374, 0.071, 0.9489], ["Be", 0.6532, 0.412, 0.8491], ["O", 0.2964, 0.3385, 0.5826], ["O", 0.8495, 0.5892, 0.7728], ["O", 0.2875, 0.8846, 0.6959], ["O", 0.0168, 0.4656, 0.1999], ["O", 0.2533, 0.1581, 0.7878], ["Be", 0.3579, 0.4832, 0.2367], ["Hf", 0.4592, 0.8311, 0.7541], ["O", 0.895, 0.4093, 0.5711], ["O", 0.487, 0.469, 0.1427], ["O", 0.0043, 0.0405, 0.6264], ["Hf", 0.5044, 0.2847, 0.0954], ["Hf", 0.9398, 0.2143, 0.6312], ["O", 0.5963, 0.5444, 0.9079], ["Be", 0.9514, 0.0971, 0.26], ["Be", 0.0905, 0.1936, 0.3709], ["Be", 0.049, 0.4254, 0.5435], ["O", 0.8983, 0.8468, 0.7342], ["O", 0.8131, 0.1224, 0.5176], ["O", 0.6135, 0.2726, 0.5204], ["O", 0.6484, 0.7767, 0.8548], ["Hf", 0.104, 0.6091, 0.1004], ["O", 0.8946, 0.6568, 0.5659], ["O", 0.4405, 0.9743, 0.8799], ["Be", 0.8226, 0.5415, 0.6216], ["Hf", 0.6398, 0.1234, 0.6277], ["O", 0.3043, 0.2466, 0.1388], ["Be", 0.1548, 0.6028, 0.6663], ["Hf", 0.0915, 0.8933, 0.7075], ["O", 0.6939, 0.5172, 0.5352], ["O", 0.0165, 0.2689, 0.7878], ["O", 0.608, 0.6943, 0.0719], ["Hf", 0.231, 0.3472, 0.798], ["O", 0.5068, 0.6544, 0.6888], ["O", 0.759, 0.8016, 0.2337], ["O", 0.5977, 0.0295, 0.4653], ["O", 0.2537, 0.9587, 0.073], ["O", 0.86, 0.5455, 0.3467], ["O", 0.7727, 0.3345, 0.3526], ["O", 0.0165, 0.2301, 0.2419], ["O", 0.3086, 0.1014, 0.5657], ["Be", 0.2317, 0.2231, 0.5116], ["Be", 0.5978, 0.8979, 0.5304], ["Be", 0.5373, 0.016, 0.9755], ["Hf", 0.1291, 0.3184, 0.1147], ["O", 0.0992, 0.515, 0.4362], ["O", 0.0518, 0.6984, 0.263], ["O", 0.137, 0.423, 0.9449], ["O", 0.8966, 0.0606, 0.9687], ["O", 0.2677, 0.6019, 0.5767], ["O", 0.0202, 0.0625, 0.3874], ["O", 0.6792, 0.009, 0.9907], ["Be", 0.1675, 0.8822, 0.9901], ["Be", 0.5942, 0.4065, 0.5829], ["O", 0.3403, 0.616, 0.351], ["O", 0.3811, 0.2935, 0.9187], ["Be", 0.5518, 0.6966, 0.9384], ["Hf", 0.7792, 0.6466, 0.9493], ["Be", 0.3557, 0.1357, 0.694], ["Hf", 0.815, 0.7226, 0.4151], ["Hf", 0.9666, 0.4423, 0.8505], ["Hf", 0.8175, 0.9419, 0.1211], ["O", 0.7417, 0.5184, 0.0934], ["O", 0.7701, 0.1224, 0.7683]]}, "structure_after_r2scan": {"lattice_angstrom": [[10.915, 0.188, 0.127], [0.188, 10.93, -0.032], [0.127, -0.032, 10.624]], "sites_fractional": [["O", 0.543, 0.683, 0.3134], ["Be", 0.9292, 0.0146, 0.494], ["O", 0.9292, 0.3271, 0.0318], ["O", 0.5675, 0.4037, 0.7355], ["Be", 0.4953, 0.5309, 0.7879], ["O", 0.9571, 0.5813, 0.9875], ["Be", 0.631, 0.7356, 0.2092], ["Hf", 0.3087, 0.9188, 0.506], ["O", 0.1402, 0.8557, 0.5149], ["Be", 0.3785, 0.3844, 0.4794], ["O", 0.2357, 0.1866, 0.3596], ["O", 0.4707, 0.8306, 0.5323], ["O", 0.4899, 0.1738, 0.7183], ["Hf", 0.7958, 0.2235, 0.9432], ["O", 0.2288, 0.4931, 0.1334], ["O", 0.8055, 0.0755, 0.2529], ["O", 0.1283, 0.1619, 0.0032], ["O", 0.474, 0.1085, 0.0606], ["Be", 0.5079, 0.281, 0.8148], ["Be", 0.8033, 0.4369, 0.4526], ["O", 0.0844, 0.2629, 0.5193], ["O", 0.7069, 0.266, 0.1285], ["O", 0.9986, 0.9502, 0.1743], ["O", 0.3866, 0.7821, 0.1555], ["O", 0.6208, 0.9323, 0.6793], ["Be", 0.4083, 0.6936, 0.2641], ["Hf", 0.668, 0.1828, 0.3466], ["Hf", 0.0794, 0.88, 0.332], ["Be", 0.585, 0.5462, 0.0832], ["Be", 0.3377, 0.2528, 0.2861], ["O", 0.9163, 0.881, 0.4364], ["Be", 0.2251, 0.5704, 0.4311], ["O", 0.838, 0.8062, 0.9779], ["Be", 0.3319, 0.7521, 0.0268], ["Hf", 0.5585, 0.6465, 0.5006], ["O", 0.4673, 0.4814, 0.5287], ["O", 0.1857, 0.7499, 0.0256], ["Be", 0.0049, 0.5335, 0.3343], ["O", 0.6881, 0.7738, 0.4947], ["Hf", 0.7551, 0.9166, 0.827], ["O", 0.504, 0.2227, 0.2762], ["O", 0.4131, 0.7346, 0.9102], ["O", 0.3399, 0.3887, 0.3433], ["Hf", 0.3125, 0.1172, 0.9633], ["O", 0.3539, 0.5037, 0.7711], ["Hf", 0.8365, 0.397, 0.1906], ["O", 0.785, 0.4072, 0.8709], ["Be", 0.9295, 0.7026, 0.6971], ["O", 0.0988, 0.4571, 0.6916], ["Be", 0.3177, 0.9032, 0.1827], ["Be", 0.374, 0.5604, 0.6371], ["O", 0.0984, 0.9509, 0.8903], ["O", 0.0754, 0.7003, 0.7215], ["O", 0.2641, 0.9144, 0.3179], ["O", 0.6111, 0.2802, 0.92], ["Be", 0.0365, 0.0698, 0.9545], ["Be", 0.6465, 0.4155, 0.858], ["O", 0.3133, 0.3077, 0.5884], ["O", 0.8546, 0.5923, 0.7698], ["O", 0.2868, 0.8745, 0.6999], ["O", 0.0144, 0.4637, 0.2021], ["O", 0.2574, 0.171, 0.7829], ["Be", 0.3414, 0.4884, 0.2348], ["Hf", 0.4597, 0.8361, 0.756], ["O", 0.8978, 0.4061, 0.5725], ["O", 0.4794, 0.4713, 0.1442], ["O", 0.0076, 0.036, 0.629], ["Hf", 0.5064, 0.2886, 0.0928], ["Hf", 0.941, 0.2082, 0.6258], ["O", 0.5833, 0.5459, 0.9131], ["Be", 0.953, 0.0952, 0.257], ["Be", 0.0943, 0.1892, 0.3649], ["Be", 0.0518, 0.4147, 0.5433], ["O", 0.8969, 0.8457, 0.7296], ["O", 0.8183, 0.1219, 0.5194], ["O", 0.6155, 0.2721, 0.522], ["O", 0.6437, 0.7672, 0.8485], ["Hf", 0.0953, 0.6128, 0.108], ["O", 0.8987, 0.6539, 0.561], ["O", 0.448, 0.9787, 0.8777], ["Be", 0.8306, 0.5422, 0.6226], ["Hf", 0.6419, 0.1178, 0.6249], ["O", 0.3051, 0.2544, 0.1336], ["Be", 0.1453, 0.5939, 0.657], ["Hf", 0.0884, 0.8841, 0.7098], ["O", 0.6973, 0.5145, 0.5444], ["O", 0.9548, 0.2556, 0.8025], ["O", 0.6051, 0.696, 0.0744], ["Hf", 0.2524, 0.3593, 0.7859], ["O", 0.491, 0.6495, 0.6844], ["O", 0.7518, 0.8006, 0.2352], ["O", 0.6079, 0.0289, 0.4581], ["O", 0.2624, 0.9634, 0.0665], ["O", 0.8567, 0.538, 0.3503], ["O", 0.7745, 0.3318, 0.3569], ["O", 0.0155, 0.2268, 0.2421], ["O", 0.3083, 0.0862, 0.5588], ["Be", 0.2361, 0.2111, 0.5045], ["Be", 0.606, 0.8967, 0.5229], ["Be", 0.5396, 0.0149, 0.9796], ["Hf", 0.1256, 0.3173, 0.1111], ["O", 0.0975, 0.505, 0.4371], ["O", 0.0292, 0.6994, 0.2757], ["O", 0.1347, 0.403, 0.9307], ["O", 0.8961, 0.0646, 0.98], ["O", 0.2589, 0.6045, 0.5685], ["O", 0.0257, 0.0605, 0.3853], ["O", 0.6767, 0.9896, 0.9976], ["Be", 0.1643, 0.8893, 0.0007], ["Be", 0.5902, 0.4041, 0.5851], ["O", 0.3084, 0.6178, 0.321], ["O", 0.3905, 0.3005, 0.9123], ["Be", 0.5472, 0.6999, 0.9422], ["Hf", 0.7751, 0.6381, 0.9504], ["Be", 0.3554, 0.1666, 0.6686], ["Hf", 0.8409, 0.7262, 0.4008], ["Hf", 0.967, 0.4392, 0.8512], ["Hf", 0.82, 0.9384, 0.1196], ["O", 0.733, 0.52, 0.1034], ["O", 0.7582, 0.1113, 0.7747]]}, "run_times": ["r²SCAN and HSE06 on the channel's crystal in our DFT code (8 atoms): 8 s on 16 vCPUs (Intel Xeon).", "melt, quench and vibrations of the glass with PET-MAD, 6 runs (120 atoms): 1,316 to 4,186 s each on 4 vCPUs (AMD EPYC, Intel Xeon).", "r²SCAN relaxation of the glass in our DFT code, 6 runs (120 atoms): 196 to 1,055 s each on 16 vCPUs (AMD EPYC, Intel Xeon).", "levels of the glass in our DFT code, once with HSE06 and twice with dielectric-dependent PBE0, 6 runs (120 atoms): 458 to 954 s each on 16 vCPUs (AMD EPYC, Intel Xeon).", "melt and quench of the insulator on the channel with PET-MAD, 10 runs (288 atoms): 1,137 to 2,599 s each on 16 vCPUs (AMD EPYC).", "r²SCAN relaxation of the stack in our DFT code, 10 runs (384 atoms): 212 to 496 s each on 16 vCPUs (Intel Xeon)."]}